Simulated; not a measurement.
{"formula": "KBiCuBr5", "space_group": "C2/c", "property": "orbital make-up of the electronic states", "method": {"name": "r²SCAN+rVV10, with Löwdin's projections of the states", "program": "our DFT code", "known_error": "In our tests on 61 crystals, our DFT code and VASP agreed within 0.05 eV on a centre and 1 point on a share nine times in ten, but another choice of orbitals often changes a share by 10 to 60% of itself, and typically moves a centre by 0.1 eV, or by 0.3 for an early metal's d and 0.7 for a metal's p."}, "notes": ["Our DFT code projects the states on free atoms' orbitals, made orthogonal by Löwdin's method, and our own script averages over energy, so counts and shares are approximate.", "A shell's centre is the mean energy of the middle 80% of its filled states, over all its element's atoms, and its marks are the means around their 10% and 90% points. Its count includes its share of the bonds, so a formally empty shell has one too.", "Energies are from the valence-band top, and states are counted down to −12 eV, or −17 for K 3p, Bi 6s, Bi 6p and Br 4p. A shell may have gaps between its marks, so its centre is a mean and needn't be a level. Weight in a distant band can pull a mark far out, and the centre too.", "The shares of the highest filled and the lowest empty state are means over any states that are degenerate with them. Those within 0.3 eV can differ, since a flatter band nearby can outweigh that state.", "The rest of the states lies in shells that aren't named, such as most elements' outer s, or in no orbital, as between the atoms. Most metals' empty p shells aren't projected on, so their neighbours' counts and shares take in part of that weight.", "These states are calculated without spin–orbit coupling, which would split Bi 6p and Br 4p.", "The remaining notes are on the crystal's structure and ground state.", "r²SCAN binds monovalent Cu in halides too weakly against divalent Cu and the metal, by 0.3 to 0.5 eV for each Cu atom in our tests against measurement. So it makes the real CuCl, CuBr and CuI unstable, and halides with less Cu too stable.", "r²SCAN+rVV10 puts Cu's and Ag's filled d levels too high, so such a compound's gap is typically 1 to 2 eV too narrow, and can close.", "With spin–orbit coupling a gap in r²SCAN+rVV10 is usually too narrow, so it needn't be nearer the real one than the gap without."], "structure": {"cell": {"a": 9.005, "b": 12.245, "c": 10.171, "beta": 111.83}, "sites": [["K", "4e", 0, 0.3719, 0.25], ["Bi", "4a", 0, 0, 0], ["Cu", "4e", 0, 0.6879, 0.25], ["Br", "4e", 0, 0.1041, 0.25], ["Br", "8f", 0.1316, 0.2057, 0.6257], ["Br", "8f", 0.1796, 0.4219, 0.9474]], "relaxed_in": "r²SCAN+rVV10", "starting_structure": "a calculated one from the Alexandria database"}, "values": {"filled_shells": {"K 3p": {"electrons_per_atom": 6.0, "centre_eV": -13.57, "lower_mark_eV": -13.6, "upper_mark_eV": -13.5}, "Bi 6s": {"electrons_per_atom": 2.0, "centre_eV": -10.79, "lower_mark_eV": -13.9, "upper_mark_eV": -4.3}, "Bi 6p": {"electrons_per_atom": 2.0, "centre_eV": null, "lower_mark_eV": null, "upper_mark_eV": -2.5}, "Cu 3d": {"electrons_per_atom": 9.8, "centre_eV": -0.64, "lower_mark_eV": -2.9, "upper_mark_eV": -0.1}, "Br 4p": {"electrons_per_atom": 5.5, "centre_eV": -3.1, "lower_mark_eV": -4.7, "upper_mark_eV": -1.7}}, "shares_within_0.3_eV_of_the_valence_band_top_percent": {"Cu 3d": 75, "Br 4p": 21, "Bi 6p": 1, "the rest": 2}, "shares_within_0.3_eV_of_the_conduction_band_bottom_percent": {"Bi 6p": 64, "Br 4p": 21, "Cu 3d": 1, "the rest": 14}, "shares_of_the_highest_filled_state_percent": {"Cu 3d": 71, "Br 4p": 26, "Bi 6s": 1, "the rest": 2}, "shares_of_the_lowest_empty_state_percent": {"Bi 6p": 64, "Br 4p": 18, "the rest": 18}}, "ground_state": {"method": "r²SCAN+rVV10", "program": "our DFT code", "energy_above_hull_meV_per_atom": 42, "magnetic_order": "none"}, "notes_on_the_results": {"notes": ["Part of Bi 6p lies far down, among the s bands, which pull its lower mark down to −13.5 eV, and can pull its centre too, which comes out at −5.32 eV, so neither is given as a value.", "The highest energy at which K 3p holds most of the states is −13.53 eV, and the next band begins 2.05 eV above that."]}, "run_times": {"this_property": ["Our DFT code, r²SCAN+rVV10 single point with density of states (16 atoms, 48 k-points, 384-point k-mesh for the density of states): 45 s on 16 vCPUs (Intel Xeon)."]}}